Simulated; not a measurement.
{"formula": "Sr2Cu2Ga", "space_group": "C2/c", "property": "Bader charges", "method": {"name": "r²SCAN, with Bader's analysis of the density", "program": "our DFT code", "known_error": "In our tests on over 100 crystals, our DFT code's and VASP's mean charges of an element differed by 0.01 e in the median, and by about 0.3 e at most, in perchlorates, where our DFT code's match a calculation with all the electrons."}, "notes": ["A Bader charge is not an oxidation state: in a salt it's usually smaller, and in an alloy it also counts how the atoms share the space.", "Our own script averages the atoms' charges, and gives any maximum of the density on a bond between two like atoms of a non-metal or metalloid to those atoms.", "Electrons between the atoms, as in an electride, count as an atom's unless the density has a maximum there."], "caution": "The crystal's structure or ground state is in some doubt; see the notes after the results.", "structure": {"cell": {"a": 10.147, "b": 5.981, "c": 8.128, "beta": 101.95}, "sites": [["Sr", "8f", 0.1564, 0.1133, 0.1575], ["Cu", "8f", 0.1074, 0.3919, 0.5001], ["Ga", "4e", 0, 0.6284, 0.25]], "relaxed_in": "r²SCAN", "starting_structure": "a calculated one from the Alexandria database"}, "values": {"mean_charges_e": {"Sr": 1.27, "Cu": -0.85, "Ga": -0.83}, "mean_basin_volumes_Å3": {"Sr": 21.4, "Cu": 24.7, "Ga": 28.5}}, "ground_state": {"method": "r²SCAN", "program": "our DFT code", "energy_above_hull_meV_per_atom": 54, "magnetic_order": "none"}, "notes_on_the_results": {"notes": ["The remaining notes are on the crystal's structure and ground state.", "Another structure of this formula, one built by analogy with a form of Ca₂Cu₂Ga, in space group Immm, lies 9 meV per atom below the crystal."]}, "run_times": {"this_property": ["Our DFT code, r²SCAN single point with Bader charges (10 atoms, 405 k-points): 12 s on 16 vCPUs (AMD EPYC)."]}}